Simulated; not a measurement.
{"formula": "Pd2AuAl2", "space_group": "P4/mbm", "property": "orbital make-up of the electronic states", "method": {"name": "r²SCAN, with Löwdin's projections of the states", "program": "our DFT code", "known_error": "In our tests on 61 crystals, our DFT code and VASP agreed within 0.05 eV on a centre and 1 point on a share nine times in ten, but another choice of orbitals often changes a share by 10 to 60% of itself, and typically moves a centre by 0.1 eV, or by 0.3 for an early metal's d and 0.7 for a metal's p."}, "notes": ["Our DFT code projects the states on free atoms' orbitals, made orthogonal by Löwdin's method, and our own script averages over energy, so counts and shares are approximate.", "A shell's centre is the mean energy of the middle 80% of its filled states, over all its element's atoms, and its marks are the means around their 10% and 90% points. Its count includes its share of the bonds, so a formally empty shell has one too.", "Energies are from the Fermi level, and states are counted down to −12 eV, or −17 for Al 3p. A shell may have gaps between its marks, so its centre is a mean and needn't be a level. Weight in a distant band can pull a mark far out, and the centre too.", "Densities of states are of both spins, and are converged to about 5%, except beside narrow peaks and in dips. Those at the Fermi level are averaged over about 0.1 eV, so beside a steep edge they take in its tail.", "The rest of the states lies in shells that aren't named, such as most elements' outer s, or in no orbital, as between the atoms. Most metals' empty p shells aren't projected on, so their neighbours' counts and shares take in part of that weight.", "These states are calculated without spin–orbit coupling, which would split Au 5d."], "structure": {"cell": {"a": 7.151, "c": 2.965}, "sites": [["Pd", "4g", 0.1484, 0.6484, 0], ["Au", "2b", 0, 0, 0.5], ["Al", "4h", 0.3551, 0.8551, 0.5]], "relaxed_in": "r²SCAN", "starting_structure": "a calculated one from the Alexandria database"}, "values": {"filled_shells": {"Pd 4d": {"electrons_per_atom": 9.4, "centre_eV": -3.78, "lower_mark_eV": -5.8, "upper_mark_eV": -2.2}, "Au 5d": {"electrons_per_atom": 9.7, "centre_eV": -4.71, "lower_mark_eV": -6.1, "upper_mark_eV": -2.8}, "Al 3p": {"electrons_per_atom": 2.3, "centre_eV": -3.98, "lower_mark_eV": -7.5, "upper_mark_eV": -0.6}}, "states_at_the_fermi_level_per_eV_per_atom": 0.29, "mean_states_per_eV_per_atom_in_ranges_from_the_fermi_level": {"−1.5 to 0 eV": 0.35, "−0.3 to 0 eV": 0.35, "0 to 0.3 eV": 0.23, "0 to 1.5 eV": 0.17}, "shares_at_the_fermi_level_percent": {"Al 3p": 47, "Pd 4d": 27, "Au 5d": 5, "the rest": 21}, "states_at_the_fermi_level_per_eV_per_atom_of_its_element": {"Pd 4d": 0.2, "Au 5d": 0.077, "Al 3p": 0.35}}, "ground_state": {"method": "r²SCAN", "program": "our DFT code", "energy_above_hull_meV_per_atom": 56, "magnetic_order": "none"}, "notes_on_the_results": {"notes": ["Within 1.5 eV of the Fermi level the density of states, per eV and atom and averaged over about 0.1 eV, is highest (0.42) at −0.55 eV. Within 1.5 eV of the Fermi level it is lowest (0.13) at +1.00 eV."]}, "run_times": {"this_property": ["Our DFT code, r²SCAN single point with density of states (10 atoms, 300 k-points, 1,782-point k-mesh for the density of states): 15 s on 16 vCPUs (AMD EPYC)."]}}